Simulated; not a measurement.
{"formula": "Cu2InCrO4", "space_group": "P-3m1", "property": "band gap", "method": {"name": "HSE06, without phonons or spin–orbit coupling", "program": "dft", "known_error": "In our tests on 44 magnetic insulators of 3d metals, HSE06 missed the measured gap, mostly an edge of absorption, by 0.7 eV on average, and was usually too wide."}, "notes": ["The least direct gap is taken within one spin.", "HSE06's band edges were sought on its k-mesh, at points where the ground state's bands lie at or near their edges, and where its own levels pointed to a narrower gap. So a place that symmetry doesn't fix is usually taken from those bands, and is only rough.", "HSE06 with spin–orbit coupling isn't set up here for magnets.", "Spin–orbit coupling, which is left out, may change this gap.", "Coordinates of k are in the reciprocal axes of the conventional cell.", "The remaining notes are on the crystal's structure and ground state.", "r²SCAN binds monovalent Cu in oxides too weakly against divalent Cu and the metal, by about 0.1 eV for each Cu atom in our test against measurement. So it makes Cu₂O unstable against CuO and Cu, though the real one is stable.", "r²SCAN+U can choose the wrong magnetic order, or give one to a crystal that really has none."], "caution": "The crystal's structure or ground state is in some doubt; see the notes after the results.", "values": {"band_gap_eV": 2.14, "gap_type": "between opposite spins", "valence_top_at": "near k = (0.41, 0.19, 0)", "conduction_bottom_at": "Γ", "least_direct_gap_eV": 3.3, "least_direct_gap_at": "A", "band_gap_with_spin_orbit_eV": null, "sizes_of_the_largest_moments_within_atomic_spheres_μB": {"Cr": 2.56}}, "structure": {"cell": {"a": 3.148, "c": 11.464}, "sites": [["Cu", "2d", "1/3", "2/3", 0.2597], ["In", "1a", 0, 0, 0], ["Cr", "1b", 0, 0, 0.5], ["O", "2d", "1/3", "2/3", 0.0993], ["O", "2d", "1/3", "2/3", 0.4186]], "relaxed_in": "r²SCAN+U (U = 1 eV on Cr)", "starting_structure": "a calculated one from the Open Quantum Materials Database"}, "ground_state": {"method": "r²SCAN+U", "program": "dft", "energy_above_hull_meV_per_atom": 56, "band_gap_eV": 1.03, "magnetic_order": "ferromagnetic", "kind_of_order_is_decided_in_this_method": false}, "notes_on_the_results": {"notes": ["The valence top is in the majority spin, and the conduction bottom in the other.", "The remaining notes are on the crystal's structure and ground state.", "The magnetic order is undecided, since the lowest states are too close to rank with confidence.", "The gap depends on the order: in r²SCAN+U and on the same k-points, another state, with opposed spins and no net moment, has a gap that is 0.09 eV wider."]}, "run_times": {"this_property": ["HSE06 single point with band energies (8 atoms, 98 k-points, bands at 5 k-points, spin-polarised): 39 s on 16 vCPUs (AMD EPYC)."]}}